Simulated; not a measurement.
{"formula": "LaSnGe", "space_group": "Cmcm", "property": "optical response and colour of a metal", "method": {"name": "r²SCAN", "program": "dft", "known_error": "In our tests on 21 metals, its reflectance near 633 nm missed the measured one by 4 percentage points in the median, but by 19 to 28 in copper, TiN and AuAl₂, and in an earlier test by 38 in VN."}, "notes": ["The spectrum is that of independent particles, without local fields or spin–orbit coupling. The free electrons' damping isn't calculated, but taken as 0.1 eV. The transitions between bands are smeared by 0.1 eV, and their lifetimes, which would smooth peaks and dips, are left out.", "A reflectance is a flat surface's at normal incidence, and the colour is that of its mirror reflection in daylight. They and ε are means over polarisations. The film is free-standing and has that mean ε, and the sunlight is AM1.5G. The sphere is far smaller than the wavelength, and a value for a range is a mean over photon energy. The dip is the lowest clear local minimum from 390 to 750 nm, and its place is only rough.", "r²SCAN misplaces the f levels of La, so the transitions from or to them are unreliable.", "The lowest plasmon is taken as the first energy at which ε₁ rises through zero with an ε₂ under 2, or under 5 if that zero is sharp. The strongest peak of energy loss can lie far higher. Over 8 eV ε₁ often grazes zero, so the plasmon can be many eV wide, and another zero could have counted. Its energy hasn't been tested against measurement."], "caution": "The crystal's structure or ground state is in some doubt; see the notes after the results.", "structure": {"cell": {"a": 4.27, "b": 18.887, "c": 4.037}, "sites": [["La", "4c", 0, 0.0967, 0.25], ["Sn", "4c", 0, 0.2784, 0.25], ["Ge", "4c", 0, 0.4583, 0.25]], "relaxed_in": "r²SCAN", "starting_structure": "a calculated one from the Alexandria database"}, "values": {"unscreened_plasma_energy_of_free_electrons_eV": 4.64, "least_unscreened_plasma_energy_over_polarisations_eV": 2.71, "polarisation_of_plasmon_and_onset": "along c", "lowest_plasmon_eV": 13.29, "interband_onset_eV": null, "reflectance_percent": {"450 nm": 47, "550 nm": 54, "633 nm": 62, "650 nm": 63}, "permittivity_at_633_nm": {"ε1": -6.8, "ε2": 18}, "dip_in_reflectance": {"wavelength_nm": 460, "reflectance_percent": 46}, "interband_ε2": {"0.5 eV": 49, "0.75 eV": 37, "1 eV": 37, "1.25 eV": 34, "1.5 eV": 29, "2 eV": 17, "3 eV": 15, "5 eV": 8.0}, "plasmonic_quality_−ε1/ε2_at_633_nm": 0.38, "colour_CIELAB": {"L*": 79, "a*": 5, "b*": 8, "C*": 10}, "sunlight_absorbed_by_an_opaque_piece_percent": 38, "daylight_through_a_10_nm_film_percent": 30, "width_of_hyperbolic_range_eV": 0.0, "absorption_of_a_small_sphere_in_water_um2_per_um3": {"400 to 700 nm": 18, "700 to 1350 nm": 4.2}, "mean_interband_ε2_from_800_to_2500_nm": 36}, "ground_state": {"method": "r²SCAN", "program": "dft", "energy_above_hull_meV_per_atom": 96, "magnetic_order": "none"}, "notes_on_the_results": {"notes": ["The free electrons' plasma energy is 4.64 eV (5.1 along a, 2.7 along b and 5.5 along c). The plasmon is given for light polarised along c, where the crystal conducts best. That polarisation's ε₁ first rises through zero at 2.54 eV, but with an ε₂ of 12 that is too damped to count as a plasmon. The lowest zero that is sharp, or has little loss, is the plasmon at 13.29 eV.", "For light polarised along c, the ε₂ of the transitions between bands is already over 1 at 0.3 eV, the lowest energy that is looked at, so no onset is given. A clear window, in which it stays under 1 just above the plasmon, is looked for only where the plasmon lies under 5 eV.", "At 633 nm, depending on the polarisation, it reflects 65% along a, 58% along b and 64% along c, a contrast of 7 points.", "The absorption of a small sphere of it in water has no strong, clear peak between 0.5 and 5 eV, but rises to 66 μm² per μm³ by 5 eV. The sphere's plasmon needs ε₁ near −3.5 and a small ε₂.", "From 0.41 eV to 1.57 eV, ε₁ is negative for one polarisation and positive for another, and that is the widest of several such stretches. But to count as hyperbolic it has to be larger in size than ε₂ in both, and no such range is 0.05 eV wide. Within that stretch it comes nearest at 0.76 eV, where ε is −27 + 41i along a, 21 + 33i along b and −27 + 53i along c.", "The remaining notes are on the crystal's structure and ground state.", "Another structure of this formula, one built by analogy with a form of GdSnGe, in space group Cmcm too but with its atoms arranged differently, lies 74 meV per atom below the crystal."]}, "run_times": {"this_property": ["r²SCAN single point with independent-particle optics (6 atoms, 360 k-points, 180-point k-mesh for the optics, 109 bands, k·p interpolation between the k-points): 64 s on 4 vCPUs (AMD EPYC)."]}}